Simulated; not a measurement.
{"formula": "Pb8Y6OF32", "space_group": "R-3", "property": "relaxed structure and formation energy", "method": {"name": "r²SCAN", "program": "dft", "known_error": "On oxides and halides in our tests, it missed measured formation enthalpies by 0.07 eV per atom and volumes by 1% on average. Its competing phases and elements may have used any of our builds. Put on one zero, their energies agreed within 0.13 meV per atom in nine of ten, but about one magnetic run in fifty ended in another state."}, "notes": ["The values with spin–orbit coupling rest on a further run, with no atom moved. All the others leave it out. In our tests on four compounds of Pb, formation energies lay 0.12 eV per atom below measured enthalpies on average without the coupling, and 0.03 below with it.", "The hull is built from a list of measured and predicted phases of these elements, in the same method. Most of those were relaxed by a learned potential and then loosely by DFT, which in a few left the potential's cell as it was.", "In our tests the cohesive energies of 22 transition metals missed by 0.4 eV per atom on average, and a compound carries its elements' errors in proportion.", "Without spin–orbit coupling, which lowers free atoms of Tl, Pb, Bi and Po, the cohesive energy is too high.", "A label such as Pb1 counts that element's sites, in the structure's order.", "Our list of phases has no other structure of this formula, so none was compared.", "The gap of a halide in r²SCAN is typically 25 to 35% too narrow, by our tests.", "With spin–orbit coupling a gap in r²SCAN is usually too narrow, so it needn't be nearer the real one than the gap without."], "caution": "Some of these results are doubtful; see the notes after them.", "structure": {"cell": {"a": 10.935, "c": 19.938}, "sites": [["Pb", "6c", 0, 0, 0.2665], ["Pb", "18f", 0.0383, 0.2124, 0.9213], ["Y", "18f", 0.0588, 0.2541, 0.4135], ["O", "3a", 0, 0, 0], ["F", "6c", 0, 0, 0.1421], ["F", "18f", 0.047, 0.5777, 0.1667], ["F", "18f", 0.0419, 0.257, 0.0433], ["F", "18f", 0.0367, 0.158, 0.6132], ["F", "18f", 0.0362, 0.2313, 0.7795], ["F", "18f", 0.0574, 0.2543, 0.2974]], "relaxed_in": "r²SCAN", "before_relaxation": {"source": "a measured one from the Crystallography Open Database", "space_group": "R-3", "cell": {"a": 10.817, "c": 19.942}, "sites": [["Pb", "6c", 0, 0, 0.2612], ["Pb", "18f", 0.0364, 0.2278, 0.9166], ["Y", "18f", 0.0529, 0.2468, 0.4154], ["O", "3a", 0, 0, 0], ["F", "6c", 0, 0, 0.1358], ["F", "18f", 0.0288, 0.5699, 0.1654], ["F", "18f", 0.0357, 0.2525, 0.0414], ["F", "18f", 0.0374, 0.1659, 0.6158], ["F", "18f", 0.041, 0.2358, 0.7828], ["F", "18f", 0.0607, 0.2522, 0.2968]]}}, "values": {"formation_energy_eV_per_atom": -3.489, "energy_above_hull_meV_per_atom": 22, "cohesive_energy_eV_per_atom": 5.15, "band_gap_eV": 4.74, "gap_is_direct": true, "least_direct_gap_eV": 4.74, "density_g_per_cm3": 6.79, "volume_Å3_per_atom": 14.64, "magnetic_order": "none", "formation_energy_with_spin_orbit_eV_per_atom": -3.424, "band_gap_with_spin_orbit_eV": 4.14, "least_direct_gap_with_spin_orbit_eV": 4.17, "dimensions_of_bonding": 3, "is_polar": false, "nearest_neighbours_Å": {"Y–F": 2.2, "Pb–F": 2.48, "Pb–O": 2.66}, "neighbours": {"Pb1": "10 F at 2.48 to 2.87 Å", "Pb2": "7 F at 2.48 to 2.84 Å and 1 O at 2.66 Å [3 more F at 3.28 to 3.37 Å]", "Y": "8 F at 2.20 to 2.32 Å [YF₈ square antiprism]", "O": "6 Pb at 2.66 Å", "F1": "4 Pb (1 at 2.48 and 3 at 2.49 Å)", "F2": "2 Y at 2.20 and 2.23 Å (149° apart)", "F3 and F5": "1 Y at 2.27 to 2.29 Å and 3 Pb at 2.48 to 2.84 Å", "F4": "2 Y at 2.27 Å (149° apart) and 1 Pb at 2.87 Å", "F6": "2 Y at 2.30 and 2.32 Å (112° apart) and 2 Pb at 2.60 and 2.76 Å"}, "shortest_distances_of_other_pairs_Å": {"Pb–Pb": 3.71, "Y–Y": 3.84, "Pb–Y": 3.87}, "lowest_mixture_of_other_formulas": [{"formula": "Pb4Y3F17", "space_group": "P1", "share_of_atoms": 0.936, "formation_energy_eV_per_atom": -3.548, "structure_is_from": "the Materials Project"}, {"formula": "Y3O2F5", "space_group": "Pnma", "share_of_atoms": 0.035, "formation_energy_eV_per_atom": -4.333, "structure_is_by_analogy": true}, {"formula": "PbO", "space_group": "P4/nmm", "share_of_atoms": 0.028, "formation_energy_eV_per_atom": -1.248, "structure_is_from": "the Materials Project"}], "energy_above_that_mixture_meV_per_atom": 22}, "measured": ["Measured at an unlisted temperature: a = 10.817 Å and c = 19.942 Å (Dib and Aleonard, Journal of Solid State Chemistry 64, 148, 1986; COD 1529801). The relaxed volume is 2.2% larger. In the measured cell, the relaxed fractional coordinates put every atom within 0.21 Å of its measured place.", "Measured: volume 14.33 Å³/atom (diffraction)."], "notes_on_the_results": {"notes": ["DFT reaches this structure both by itself and after a learned potential has taken the relaxation's first steps. No distortion of lower symmetry was looked for, except any that an order of spins or orbitals brings, so the crystal may be unstable against one.", "Through its 10 F, Pb1 shares faces with 3 Y, and edges with 6 Pb and 3 Y. Through its 1 O and 7 F, Pb2 shares faces with 4 Pb, edges with 3 Pb and 2 Y, and corners with 1 Pb and 3 Y. Through its 8 F, Y shares a face with 1 Pb, edges with 3 Pb and 1 Y, and corners with 3 Pb and 4 Y.", "The formation energy is relative to fcc Pb, hcp Y (ferromagnetic in r²SCAN, unlike the real metal; the moments lower that metal by about 40 meV per Y atom), O₂ molecules and F₂ molecules.", "The relaxed crystal is itself among the listed phases, one from the Materials Project, and the Materials Project or the COD lists a sample in its space group.", "No moments survive from a start with parallel spins.", "The band gap is direct, at the zone-boundary point k = (0.5, 0, 0.5). The valence bands are as high at Γ, to within 0.01 eV. Here k is in the reciprocal axes of the conventional cell.", "Its band edges weren't searched for again with spin–orbit coupling, so its gap with that may be too wide."]}, "run_times": {"relaxation_and_ground_state": ["The learned potential PET-MAD, first guess at the structure, which DFT may not use (47 atoms): 17 s on 4 vCPUs (AMD EPYC).", "r²SCAN single point, 2 runs (47 atoms, 3×3×3 k-mesh, spin-polarised): 13 to 17 s each on 16 vCPUs (AMD EPYC).", "r²SCAN single point (47 atoms, 16 k-points): 17 s on 4 vCPUs (AMD EPYC).", "r²SCAN relaxation, 4 runs (47 atoms): from 11 s (16 k-points, 4 steps) to 18 s (4×4×4 k-mesh, 2 steps) on 16 vCPUs, summing to 55 s.", "r²SCAN single point with band energies, 2 runs (47 atoms, 3×3×3 k-mesh): 14 s (bands at 28 k-points) and 14 s (bands at 26 k-points) on 16 vCPUs (AMD EPYC).", "r²SCAN+SOC single point with band energies (47 atoms, 16 k-points, bands at 10 k-points): 32 s on 16 vCPUs (AMD EPYC).", "Together these used 41 vCPU-minutes."]}}